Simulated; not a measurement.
{"formula": "MgP4", "space_group": "P2_1/c", "property": "surface energy and band edges", "of": {"face": "(0 0 1)", "termination": "half a plane of Mg, with P at 0.74 Å beneath it as cut"}, "method": {"name": "r²SCAN on a slab, with HSE06 for the band edges that are marked so", "program": "dft", "known_error": "In our tests on ten faces, ionisation energies were on average 0.4 eV off in HSE06 and 0.8 in r²SCAN, and up to 1.1 and 1.7 too low (MgO), and seven faces' affinities 0.3 and 0.4 eV off on average, and up to 0.9 and 1.2; the surface energy is untested."}, "notes": ["The band edges are the crystal's own, and leave out the face's states in the gap.", "The cut leaves half of one plane on each side, and a face that ends in a whole plane can have very different values.", "The cut breaks 11.4 Mg–P (2.62 to 2.88 Å) and 3.8 P–P (2.26 Å) bonds per nm², for the two new faces together.", "The slab is bare and stoichiometric. A learned potential (PET-OMat) chose its cut and starting positions, from which r²SCAN relaxed it, with its middle held. A reconstruction may have been missed."], "caution": "Some of these results are doubtful; see the notes after them.", "structure": {"cell": {"a": 5.176, "b": 5.104, "c": 7.56, "beta": 98.76}, "sites": [["Mg", "2a", 0, 0, 0], ["P", "4e", 0.2536, 0.206, 0.7536], ["P", "4e", 0.3975, 0.6086, 0.0994]], "relaxed_in": "r²SCAN", "starting_structure": "a measured one from the Crystallography Open Database", "slab": {"atoms": 60, "thickness_A": 22.4, "surface_cell": {"a": 5.1, "b": 10.35, "gamma": 90.0}}}, "values": {"surface_energy_J_per_m2": 1.06, "ionisation_energy_eV": 4.73, "electron_affinity_eV": 3.96, "ionisation_energy_hse06_eV": 4.95, "electron_affinity_hse06_eV": 3.75, "gap_at_face_eV": 0.33, "empty_surface_states_below_conduction_bottom_eV": 0.44, "tensile_surface_stress_averaged_over_directions_N_per_m": -0.1, "outer_atoms_move_out_from_slab_middle_A": {"Mg": -0.83}}, "ground_state": {"method": "r²SCAN", "program": "dft", "energy_above_hull_meV_per_atom": 0, "magnetic_order": "none"}, "notes_on_the_results": {"notes": ["Relaxing moves Mg atoms by up to 1.1 Å, so the values are of a face that has rearranged, and may no longer end as it was cut.", "Another cut of this face gives 0.94 J/m², as the mean of its two sides.", "Another cut of this face gives 1.06 J/m², as the mean of its two sides.", "The remaining notes are on the crystal's structure and ground state.", "At its size, the gap in r²SCAN is typically 20 to 40% too narrow, by our tests, and can be under half the real one."]}, "run_times": {"this_property": ["The learned potential PET-OMat, first guess at the structure, which DFT may not use (10 atoms): 8 s on 4 vCPUs (AMD EPYC).", "The learned potential PET-OMat, screening and relaxations of candidate slabs, 3 runs (at most 128 atoms): from 59 s (1 face) to 5.0 min (12 faces) on 16 vCPUs, summing to 7.3 min.", "r²SCAN relaxation in a fixed cell, 11 runs (cell with vacuum): from 20 s (20 atoms, 25 k-points, 8 steps) to 90 s (60 atoms, 25 k-points, 7 steps) on 16 vCPUs, summing to 7.9 min.", "r²SCAN single point, 20 runs: from 4 s (20 atoms, 80 k-points) to 4.6 min (60 atoms, 64 k-points, cell with vacuum) on 16 vCPUs, summing to 15 min.", "r²SCAN single point, 6 runs: from 11 s (10 atoms, 168 k-points) to 36 s (30 atoms, 12 k-points, cell with vacuum) on 4 vCPUs (AMD EPYC), summing to 2.3 min.", "r²SCAN single point with band energies, 4 runs (cell with vacuum): from 50 s (30 atoms, 36 k-points, bands at 38 k-points) to 64 s (40 atoms, 24 k-points, bands at 29 k-points) on 16 vCPUs (AMD EPYC), summing to 3.8 min.", "r²SCAN single point with band energies, 2 runs (10 atoms, bands at 1 k-point): 7 s (90 k-points) and 8 s (96 k-points) on 4 vCPUs (AMD EPYC).", "HSE06 single point with band energies (10 atoms, 90 k-points, bands at 1 k-point): 19 s on 16 vCPUs (AMD EPYC).", "HSE06 single point, 5 runs (cell with vacuum): from 3.8 min (20 atoms, 16 k-points) to 24 min (40 atoms, 8 k-points) on 16 vCPUs (AMD EPYC), summing to 57 min.", "Together these used 25 vCPU-hours.", "These runs were for 5 cuts of its faces together."]}}